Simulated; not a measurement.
{"property": "hyperfine couplings of a paramagnetic defect, as ESR and ENDOR would see them", "host": "monoclinic HfO₂", "formula": "HfO2", "defect": "S on a site of O next to Si on a site of Hf", "symbol": "S_O–Si_Hf", "charge": -1, "spin_S": "1/2", "lies_on": "site 1 of O's 2 kinds (4 Hf at a mean 2.20 Å in the crystal)", "method": "Every coupling is calculated by DFT, and not measured, in the plane-wave PAW program VASP 6.6.1 (a patched build), with the tensors as in Szász, Hornos, Marsman and Gali (Phys. Rev. B 88, 075202). Each is under its method's name: the screened hybrid HSE06; DD-PBE0, an unscreened hybrid with a share of 1/ε∞ = 0.22 of exact exchange (with ε∞ from r²SCAN in our DFT code); the meta-GGA r²SCAN; or the GGA PBEsol. With less exact exchange a trapped carrier tends to spread further. The cell has 144 sites, on r²SCAN's lattice from our DFT code, with the Γ point alone, a cutoff of 400 eV and the PAW files Hf_sv, O, S_GW and Si_GW. The starting structure and the spin came from an earlier search over sites, shapes and spins, in r²SCAN and HSE06 in our DFT code. HSE06 relaxed it at that spin, aiming at forces under 0.05 eV/Å. Each method was then made self-consistent at that one structure and spin, from HSE06's orbitals. The contact term includes VASP's perturbative term for the core's polarisation at O, which VASP finds with a GGA's potential in every method. It leaves out the frozen core's polarisation at Hf, S and Si. No quadrupole coupling is given for Hf, as the field gradient there depends too much on the PAW file or on spin–orbit coupling. The calculation is scalar-relativistic, with no spin–orbit coupling, and so has no g shift and no orbital term. It has no vibrations either. Nuclear spins, moments and abundances are from EasySpin's table, after Stone (IAEA INDC(NDS)-0658 and 0650).", "lab_check": "For nuclei other than transition-metal guests' own, the method passed its check against 73 measured couplings of 45 centres: HSE06's median error in a coupling's size was 7%, with 65 within 30%. DD-PBE0's was 7%, r²SCAN's 10% and PBEsol's 19%. HSE06's median error in 16 measured quadrupole couplings' sizes was 8%, and 58 of 71 centres had the point group of their source's model. Signs weren't checked, and many of the measured values were read from abstracts or from others' tables. Another 8 measured centres have no finished calculation.", "known_error": "In tests in HSE06 on a few centres, the largest coupling of the atom with the most spin changed by up to 7% in a cell twice as large (5 centres, in SiC, AlN, Si₃N₄ and HfO₂), by up to 3% with a higher cutoff and finer grids (9 centres), and by under 1% when relaxed further (10). In the first two of those tests, weaker couplings changed by up to 11% and 6%. All of those were at the Γ point. For five more centres in smaller cells of InGaZnO₄, In₂O₃ and ZnO, three of them at a mean-value point, the higher cutoff and finer grids changed none by over 4%. In narrower gaps the spin reaches further, and the errors are larger: for Se⁺ in Si, in PBEsol, 512 sites on a mesh changed the nearest Si's coupling by about 20%, and a weaker one by over a factor of two. Each PAW file was tested on a few small radicals or free ions, against all-electron X2C in PySCF in the same functional, with the coupling's operator by our own code. Each isotope below has VASP's error in a for the worst test with s-like spin, and for the worst with pure p or d spin, whose a comes from polarisation alone, where there was such a test. Those errors are percentages of the all-electron HSE06 value, and a positive one lies on the side away from zero. With p or d spin, much of r²SCAN's and PBEsol's difference from HSE06 in a is this error in the core's treatment, so b and the atoms' spins compare the functionals more fairly. The field gradients weren't tested in that way. Quadrupole couplings of B, Zn, Ga, Ge and In may be somewhat off. Searching 61 defects again, with three times the random moves, found a lower state at 7 of their 183 stable charges (4%).", "definitions": "Couplings are for H = S·A·I, with the state's whole spin S, and include the sign of the isotope's magnetic moment. The isotropic part a is the contact term. The axial part b is half of the dipolar principal value of largest size, so an axial tensor has a + 2b along its axis and a − b across it. At g = 2, 28.0 MHz splits a line by 1 mT. Vzz is the electric field gradient's principal value of largest size, and η is |Vxx − Vyy|/|Vzz|. In the methods other than HSE06, b and Vzz are from the principal values whose axes lie nearest to HSE06's. An atom's spin is the net spin, in electrons, of all the space that is nearer to it than to any other atom, so a vacancy's is shared among its neighbours. The parts by angular momentum are those within its PAW sphere, which misses much of a diffuse orbital and can take in some of a neighbour's. Places are in Å from the defect's middle. They and the axes are in the Cartesian frame of the primitive cell below. A small v is a vacancy.", "notes": ["In the search this charge was never the lowest, at any Fermi level in the gap, so it would be seen only out of equilibrium, as after light or irradiation.", "A list of an atom's neighbours stops at twelve, so more can lie within its range of lengths."], "structure_in_HSE06": {"in_words": "One Si lies 0.67 Å from a 7-fold site of Hf, with 3 O at 1.66 to 1.70 Å and 1 S at 2.26 Å. One S lies 0.38 Å from a 4-fold site of O, with 1 Si at 2.26 Å, 3 Hf at 2.46 to 2.50 Å and 8 O at 2.72 to 3.05 Å. Those two atoms are 2.26 Å apart.", "atoms_as_element_x_y_z_spin": ["Si 0.53 0.69 0.72 0.40", "S -0.53 -0.69 -0.72 0.14", "O 1.11 1.96 -0.18 0.03", "O 1.78 -0.44 0.81 0.01", "O 0.75 1.22 2.32 0.05", "Hf -1.92 0.16 -2.57 0.03", "Hf -2.36 -2.08 0.18 0.02", "Hf 0.37 -2.55 -2.14 0.06", "O -1.80 1.74 1.66 0.04", "O -1.40 1.81 -1.34 0.01", "O -1.36 -1.19 1.88 0.02", "O -3.06 -1.39 -1.76 0.03", "O -0.30 -1.06 -3.56 0.02", "Hf 2.47 0.05 2.77 0.01"]}, "spin_on_all_atoms_by_element": {"HSE06": {"Hf": 0.18, "O": 0.28, "S": 0.14, "Si": 0.4}, "DD-PBE0": {"Hf": 0.18, "O": 0.28, "S": 0.14, "Si": 0.39}, "r²SCAN": {"Hf": 0.2, "O": 0.28, "S": 0.14, "Si": 0.39}, "PBEsol": {"Hf": 0.24, "O": 0.3, "S": 0.13, "Si": 0.33}}, "isotopes": {"²⁹Si": {"I": "1/2", "γ/2π_MHz/T": -8.465, "natural_abundance_percent": 4.6832, "tests_on_radicals": {"with s-like spin": {"all_electron_a_in_HSE06_MHz": -416, "VASP's_error_percent": {"HSE06": 1, "r²SCAN": -5, "PBEsol": 2}}, "with pure p spin": {"all_electron_a_in_HSE06_MHz": -145, "VASP's_error_percent": {"HSE06": 3, "r²SCAN": -15, "PBEsol": 8}}, "VASP's_error_in_b_in_HSE06_percent": -1}}, "³³S": {"I": "3/2", "γ/2π_MHz/T": 3.272, "Q_barn": -0.0678, "natural_abundance_percent": 0.76, "tests_on_radicals": {"with s-like spin": {"all_electron_a_in_HSE06_MHz": 230, "VASP's_error_percent": {"HSE06": 1, "r²SCAN": -3, "PBEsol": 3}}, "with pure p spin": {"all_electron_a_in_HSE06_MHz": 34.3, "VASP's_error_percent": {"HSE06": -1, "r²SCAN": -18, "PBEsol": 18}}, "VASP's_error_in_b_in_HSE06_percent": 0}}, "¹⁷O": {"I": "5/2", "γ/2π_MHz/T": -5.774, "Q_barn": -0.0256, "natural_abundance_percent": 0.038, "tests_on_radicals": {"with s-like spin": {"all_electron_a_in_HSE06_MHz": -275, "VASP's_error_percent": {"HSE06": 3, "r²SCAN": 15, "PBEsol": 6}}, "with pure p spin": {"all_electron_a_in_HSE06_MHz": -58.8, "VASP's_error_percent": {"HSE06": 5, "r²SCAN": 69, "PBEsol": 19}}, "VASP's_error_in_b_in_HSE06_percent": 2}}, "¹⁷⁷Hf": {"I": "7/2", "γ/2π_MHz/T": 1.728, "Q_barn": 3.37, "natural_abundance_percent": 18.6, "tests_on_radicals": {"with pure d spin": "none", "with s-like spin": {"all_electron_a_in_HSE06_MHz": 511, "VASP's_error_percent": {"HSE06": 10, "r²SCAN": 10, "PBEsol": 12}}, "VASP's_error_in_b_in_HSE06_percent": -7}}}, "about_the_shells": "No symmetry was imposed on the runs. The approximate point group has those of the crystal's operations that keep the nearby atoms within 0.07 Å (0.2 Å in a flexible network, if its bonds match), and the main spins and their couplings within 15%, in HSE06 or on a mesh if one was run. Spins and tensors are averaged over it, since the supercell and its k-point often have less symmetry than the defect. Where they split like nuclei by more than that, the group found is too low. A shell is the nuclei of one element that lie about as far from the defect's middle and whose principal values match within about 5% of the largest, by symmetry or by chance. Its values are their mean, and its place, neighbours and axis are those of one of them. Only the defect's own atoms, those with the most spin and the most strongly coupled are given, and none that lies nearly as close to the defect's image in the next cell. The values are for one frozen structure, whose spin can be gathered on fewer atoms than ESR finds. A real centre that hops or tunnels between like distortions shows their average, and one on another of the host's sites may differ.", "approximate_point_group": "C1", "shells": [{"nucleus": "²⁹Si", "count": 1, "role": "the defect's own and the one with the most spin in HSE06", "place_Å": "0.53 0.69 0.72", "neighbours": "3 O at 1.66 to 1.70 Å and 1 S at 2.26 Å", "spin_on_each_atom": {"HSE06": 0.398, "DD-PBE0": 0.394, "r²SCAN": 0.39, "PBEsol": 0.325}, "spin_in_its_sphere_in_HSE06": {"s": 0.135, "p": 0.111, "d": 0.007}, "isotropic_a_MHz": {"HSE06": -1287, "DD-PBE0": -1276, "r²SCAN": -1235, "PBEsol": -1057}, "axial_b_MHz": {"HSE06": -38.7, "DD-PBE0": -38.2, "r²SCAN": -38.0, "PBEsol": -30.1}, "principal_values_in_HSE06_MHz": [-1365, -1251, -1246], "axis_of_b_in_HSE06": "0.99 0.14 0.02"}, {"nucleus": "³³S", "count": 1, "role": "the defect's own", "place_Å": "-0.53 -0.69 -0.72", "from_the_nearest_atom_with_the_most_spin_Å": 2.26, "neighbours": "1 Si at 2.26 Å and 3 Hf at 2.46 to 2.50 Å", "spin_on_each_atom": {"HSE06": 0.143, "DD-PBE0": 0.142, "r²SCAN": 0.135, "PBEsol": 0.129}, "spin_in_its_sphere_in_HSE06": {"s": 0.023, "p": 0.029, "d": 0.025}, "isotropic_a_MHz": {"HSE06": 125, "DD-PBE0": 123, "r²SCAN": 115, "PBEsol": 101}, "axial_b_MHz": {"HSE06": 4.54, "DD-PBE0": 4.58, "r²SCAN": 4.04, "PBEsol": 4.79}, "principal_values_in_HSE06_MHz": [134, 121, 120], "axis_of_b_in_HSE06": "0.46 0.47 0.76", "quadrupole_coupling_eQVzz/h_MHz": {"HSE06": -12.9, "DD-PBE0": -13.0, "r²SCAN": -12.7, "PBEsol": -13.7}, "η_in_HSE06": 0.13}, {"nucleus": "¹⁷O", "count": 1, "place_Å": "0.75 1.22 2.32", "from_the_nearest_atom_with_the_most_spin_Å": 1.7, "neighbours": "1 Si at 1.70 Å and 2 Hf at 2.12 to 2.13 Å", "spin_on_each_atom": {"HSE06": 0.05, "DD-PBE0": 0.05, "r²SCAN": 0.047, "PBEsol": 0.043}, "spin_in_its_sphere_in_HSE06": {"s": 0.006, "p": 0.029}, "isotropic_a_MHz": {"HSE06": -57.3, "DD-PBE0": -56.9, "r²SCAN": -57.3, "PBEsol": -46.0}, "core's_part_of_a_in_HSE06_MHz": 4.43, "axial_b_MHz": {"HSE06": -7.05, "DD-PBE0": -7.02, "r²SCAN": -6.75, "PBEsol": -5.78}, "principal_values_in_HSE06_MHz": [-71.4, -50.8, -49.7], "axis_of_b_in_HSE06": "0.58 0.29 0.76", "quadrupole_coupling_eQVzz/h_MHz": {"HSE06": 2.5, "DD-PBE0": 2.46, "r²SCAN": 2.27, "PBEsol": 2.26}, "η_in_HSE06": 0.76}, {"nucleus": "¹⁷O", "count": 1, "place_Å": "1.11 1.96 -0.18", "from_the_nearest_atom_with_the_most_spin_Å": 1.66, "neighbours": "1 Si at 1.66 Å and 2 Hf at 2.10 to 2.19 Å", "spin_on_each_atom": {"HSE06": 0.034, "DD-PBE0": 0.034, "r²SCAN": 0.032, "PBEsol": 0.031}, "spin_in_its_sphere_in_HSE06": {"s": 0.005, "p": 0.018}, "isotropic_a_MHz": {"HSE06": -50.0, "DD-PBE0": -49.9, "r²SCAN": -48.7, "PBEsol": -45.3}, "core's_part_of_a_in_HSE06_MHz": 2.46, "axial_b_MHz": {"HSE06": -4.44, "DD-PBE0": -4.44, "r²SCAN": -4.25, "PBEsol": -3.77}, "principal_values_in_HSE06_MHz": [-58.9, -45.8, -45.3], "axis_of_b_in_HSE06": "0.79 0.45 -0.41", "quadrupole_coupling_eQVzz/h_MHz": {"HSE06": -3.2, "DD-PBE0": -3.19, "r²SCAN": -3.08, "PBEsol": -3.07}, "η_in_HSE06": 0.74}, {"nucleus": "¹⁷⁷Hf", "count": 1, "place_Å": "0.37 -2.55 -2.14", "from_the_nearest_atom_with_the_most_spin_Å": 4.33, "neighbours": "6 O at 2.03 to 2.21 Å and 1 S at 2.50 Å", "spin_on_each_atom": {"HSE06": 0.056, "DD-PBE0": 0.056, "r²SCAN": 0.056, "PBEsol": 0.059}, "spin_in_its_sphere_in_HSE06": {"s": 0.001, "p": 0.003, "d": 0.036}, "isotropic_a_MHz": {"HSE06": 43.8, "DD-PBE0": 43.7, "r²SCAN": 38.7, "PBEsol": 37.4}, "axial_b_MHz": {"HSE06": 4.68, "DD-PBE0": 4.72, "r²SCAN": 4.32, "PBEsol": 4.32}, "principal_values_in_HSE06_MHz": [53.2, 40.5, 37.8], "axis_of_b_in_HSE06": "0.72 -0.61 -0.34"}, {"nucleus": "¹⁷O", "count": 1, "place_Å": "-1.80 1.74 1.66", "from_the_nearest_atom_with_the_most_spin_Å": 2.72, "neighbours": "3 Hf at 2.08 to 2.15 Å", "spin_on_each_atom": {"HSE06": 0.044, "DD-PBE0": 0.044, "r²SCAN": 0.041, "PBEsol": 0.037}, "spin_in_its_sphere_in_HSE06": {"s": 0.004, "p": 0.013}, "isotropic_a_MHz": {"HSE06": -35.9, "DD-PBE0": -35.7, "r²SCAN": -37.2, "PBEsol": -28.4}, "core's_part_of_a_in_HSE06_MHz": 1.76, "axial_b_MHz": {"HSE06": -3.2, "DD-PBE0": -3.19, "r²SCAN": -2.97, "PBEsol": -2.4}, "principal_values_in_HSE06_MHz": [-42.3, -32.9, -32.6], "axis_of_b_in_HSE06": "0.67 -0.40 -0.62", "quadrupole_coupling_eQVzz/h_MHz": {"HSE06": 0.95, "DD-PBE0": 0.92, "r²SCAN": 0.82, "PBEsol": 0.73}, "η_in_HSE06": 0.27}, {"nucleus": "¹⁷O", "count": 1, "place_Å": "-3.06 -1.39 -1.76", "from_the_nearest_atom_with_the_most_spin_Å": 4.84, "neighbours": "3 Hf at 2.04 to 2.18 Å", "spin_on_each_atom": {"HSE06": 0.026, "DD-PBE0": 0.026, "r²SCAN": 0.025, "PBEsol": 0.029}, "spin_in_its_sphere_in_HSE06": {"s": 0.001, "p": 0.011}, "isotropic_a_MHz": {"HSE06": -10.5, "DD-PBE0": -10.5, "r²SCAN": -11.1, "PBEsol": -9.4}, "core's_part_of_a_in_HSE06_MHz": 1.88, "axial_b_MHz": {"HSE06": -2.6, "DD-PBE0": -2.63, "r²SCAN": -2.69, "PBEsol": -2.68}, "principal_values_in_HSE06_MHz": [-15.7, -8.04, -7.8], "axis_of_b_in_HSE06": "0.86 -0.51 -0.08", "quadrupole_coupling_eQVzz/h_MHz": {"HSE06": 1.06, "DD-PBE0": 1.01, "r²SCAN": 0.82, "PBEsol": 0.8}, "η_in_HSE06": 0.59}, {"nucleus": "¹⁷O", "count": 1, "place_Å": "-1.20 -3.64 -1.11", "from_the_nearest_atom_with_the_most_spin_Å": 5.01, "neighbours": "4 Hf at 2.13 to 2.34 Å", "spin_on_each_atom": {"HSE06": 0.017, "DD-PBE0": 0.018, "r²SCAN": 0.017, "PBEsol": 0.019}, "spin_in_its_sphere_in_HSE06": {"s": 0.001, "p": 0.006}, "isotropic_a_MHz": {"HSE06": -7.86, "DD-PBE0": -7.86, "r²SCAN": -8.41, "PBEsol": -7.23}, "core's_part_of_a_in_HSE06_MHz": 0.99, "axial_b_MHz": {"HSE06": -1.59, "DD-PBE0": -1.61, "r²SCAN": -1.73, "PBEsol": -1.77}, "principal_values_in_HSE06_MHz": [-11.1, -6.29, -6.25], "axis_of_b_in_HSE06": "-0.21 0.98 0.05", "quadrupole_coupling_eQVzz/h_MHz": {"HSE06": -0.79, "DD-PBE0": -0.79, "r²SCAN": -0.81, "PBEsol": -0.79}, "η_in_HSE06": 0.75}], "agreement_between_methods": {"about": "Each is against HSE06. The overlap is 1 − Σ|s − s′|/Σ(|s| + |s′|) over all atoms, and is 1 where their spins are the same. The counts and the mean are over the shells above that have a principal value of 5 MHz or more in HSE06, and the mean is of the changes' sizes, in the principal value whose axis lies nearest to that of HSE06's largest. DD-PBE0 has nearly HSE06's share of exact exchange in this host, so their agreement is little test.", "DD-PBE0": {"overlap_of_the_atoms'_spins": 1.0, "shells_with_the_same_sign_of_a": "8 of 8", "same_strongest_shell": true, "mean_change_in_the_largest_principal_value_percent": 0}, "r²SCAN": {"overlap_of_the_atoms'_spins": 0.97, "shells_with_the_same_sign_of_a": "8 of 8", "same_strongest_shell": true, "mean_change_in_the_largest_principal_value_percent": 5}, "PBEsol": {"overlap_of_the_atoms'_spins": 0.89, "shells_with_the_same_sign_of_a": "8 of 8", "same_strongest_shell": true, "mean_change_in_the_largest_principal_value_percent": 14}}, "host_crystal": {"space_group": "P2_1/c", "primitive_cell_Å": ["5.1136 0.0000 -0.0068", "0.0000 5.1816 0.0000", "-0.8647 0.0000 5.2237"], "supercell_matrix": [[-1, 2, -1], [1, 2, 1], [2, -1, -1]], "nearest_image_Å": 12.4}, "run_times": ["a rough start in PBEsol or PBEsol+U, an HSE06 relaxation, and the couplings in HSE06 and then in the three other methods, in VASP (144 atoms): 10,886 s on 16 vCPUs (AMD EPYC)."]}